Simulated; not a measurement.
{"series": "added H, on bare Ag(100)", "what_changes": "the coverage", "about": "These values are gathered from the members' own records, and the series may have further members that aren't given here. A pair of members is compared in the methods that have both. The methods disagree on it if two put it in opposite orders, each by more than any stated margin, and it's otherwise too close to tell if one is within that margin. Signs are counted likewise. A percentage is null where the mean size is within the margin. Agreement between methods doesn't show that they're right.", "quantities": [{"quantity": "the mean energy of 1/2 H₂(g) → H(surface), in eV", "methods_and_checks": ["r²SCAN+rVV10, on the lowest structures that a search on learned potentials and DFT's relaxations found. A mean or a change counts from the starting surface. RPBE and rev-vdW-DF2 are single points on the r²SCAN+rVV10 structures and lattice, and of those only rev-vdW-DF2 has dispersion. The cell keeps the untreated lattice, so a modified layer can be strained. Energies have no zero-point, thermal or spin–orbit terms, and none is a barrier. Against measurements, r²SCAN+rVV10 overbound atoms on metals by a mean 12% of their bonds (28% for halogens), where RPBE erred by 5%, and its shifts of levels were off by 38%. Both missed our marks."], "members": [{"member": "0.8 per nm², or 1/16 for each (1×1) cell of the unreconstructed face", "note": "The added atoms lie on the surface, and break none of its back bonds.", "r²SCAN+rVV10": 0.2, "RPBE": 0.48, "rev-vdW-DF2": 0.32}, {"member": "3.0 per nm², or 1/4 for each (1×1) cell of the unreconstructed face", "note": "The added atoms lie on the surface, and break none of its back bonds.", "r²SCAN+rVV10": 0.18, "RPBE": 0.43, "rev-vdW-DF2": 0.29}, {"member": "6.0 per nm², or 1/2 for each (1×1) cell of the unreconstructed face", "note": "Back bonds broken in the cell: 8. Added atoms that lie beneath a neighbour: 0. Atoms other than H, N, O, S and halogens that lie over 1.2 Å from the starting places that they best match: 4 Ag (up to 1.5 Å). New bonds among the surface's own atoms: 8 Ag–Ag.", "r²SCAN+rVV10": 0.17, "RPBE": 0.37, "rev-vdW-DF2": 0.25}, {"member": "9.0 per nm², or 3/4 for each (1×1) cell of the unreconstructed face", "note": "The added atoms lie on the surface, and break none of its back bonds.", "r²SCAN+rVV10": 0.18, "RPBE": 0.36, "rev-vdW-DF2": 0.26}, {"member": "12.0 per nm², or 1 for each (1×1) cell of the unreconstructed face", "note": "Back bonds broken in the cell: 22. Added atoms that lie beneath a neighbour: 0. Atoms other than H, N, O, S and halogens that lie over 1.2 Å from the starting places that they best match: 8 Ag (up to 1.5 Å). With so many moved, another matching of the atoms could give far fewer broken and new bonds. New bonds among the surface's own atoms: 8 Ag–Ag. A structure with no broken back bond, and no added atom beneath a neighbour, is within 0.01 eV for each added atom, which is too near to rank.", "r²SCAN+rVV10": 0.18, "RPBE": 0.38, "rev-vdW-DF2": 0.27}, {"member": "18.1 per nm², or 3/2 for each (1×1) cell of the unreconstructed face", "note": "Back bonds broken in the cell: 21. Added atoms that lie beneath a neighbour: 0. Atoms other than H, N, O, S and halogens that lie over 1.2 Å from the starting places that they best match: 8 Ag (up to 1.6 Å). With so many moved, another matching of the atoms could give far fewer broken and new bonds. New bonds among the surface's own atoms: 12 Ag–Ag.", "r²SCAN+rVV10": 0.28, "RPBE": 0.47, "rev-vdW-DF2": 0.35}, {"member": "24.1 per nm², or 2 for each (1×1) cell of the unreconstructed face", "note": "Back bonds broken in the cell: 44. Added atoms that lie beneath a neighbour: 12. Atoms other than H, N, O, S and halogens that lie over 1.2 Å from the starting places that they best match: 12 Ag (up to 2.0 Å). With so many moved, another matching of the atoms could give far fewer broken and new bonds. New bonds among the surface's own atoms: 16 Ag–Ag.", "r²SCAN+rVV10": 0.31, "RPBE": 0.48, "rev-vdW-DF2": 0.38}], "agreement": {"margin": 0.03, "all methods": {"on_each_member's_sign": {"agree": 7, "disagree": 0}, "on_each_pair's_order": {"agree": 8, "disagree": 0, "too_close_to_tell": 13}}, "RPBE against r²SCAN+rVV10": {"on_each_member's_sign": {"agree": 7, "disagree": 0}, "on_each_pair's_order": {"agree": 8, "disagree": 0, "too_close_to_tell": 13}, "mean_difference": 0.21, "mean_absolute_difference_as_percent_of_the_mean_size": 98.0, "mean_absolute_difference_in_changes_between_members_as_percent_of_their_mean_size": 75.0}, "rev-vdW-DF2 against r²SCAN+rVV10": {"on_each_member's_sign": {"agree": 7, "disagree": 0}, "on_each_pair's_order": {"agree": 9, "disagree": 0, "too_close_to_tell": 12}, "mean_difference": 0.0886, "mean_absolute_difference_as_percent_of_the_mean_size": 41.3, "mean_absolute_difference_in_changes_between_members_as_percent_of_their_mean_size": 37.5}}}, {"quantity": "the change of the work function, in eV", "methods_and_checks": [{"for": ["0.8 per nm², or 1/16 for each (1×1) cell of the unreconstructed face", "3.0 per nm², or 1/4 for each (1×1) cell of the unreconstructed face", "9.0 per nm², or 3/4 for each (1×1) cell of the unreconstructed face"], "about": "r²SCAN+rVV10, on the lowest structures that a search on learned potentials and DFT's relaxations found. A mean or a change counts from the starting surface. RPBE and rev-vdW-DF2 are single points on the r²SCAN+rVV10 structures and lattice, and of those only rev-vdW-DF2 has dispersion. The cell keeps the untreated lattice, so a modified layer can be strained. Energies have no zero-point, thermal or spin–orbit terms, and none is a barrier. Against measurements, r²SCAN+rVV10 overbound atoms on metals by a mean 12% of their bonds (28% for halogens), where RPBE erred by 5%, and its shifts of levels were off by 38%. Both missed our marks."}, {"for": ["6.0 per nm², or 1/2 for each (1×1) cell of the unreconstructed face", "12.0 per nm², or 1 for each (1×1) cell of the unreconstructed face", "18.1 per nm², or 3/2 for each (1×1) cell of the unreconstructed face", "24.1 per nm², or 2 for each (1×1) cell of the unreconstructed face"], "about": "r²SCAN+rVV10, on the lowest structures that a search on learned potentials and DFT's relaxations found. A mean or a change counts from the starting surface. RPBE and rev-vdW-DF2 are single points on the r²SCAN+rVV10 structures and lattice, and of those only rev-vdW-DF2 has dispersion. The cell keeps the untreated lattice, so a modified layer can be strained. Energies have no zero-point, thermal or spin–orbit terms, and none is a barrier. Against measurements, r²SCAN+rVV10 overbound atoms on metals by a mean 12% of their bonds (28% for halogens), where RPBE erred by 5%, and its shifts of levels were off by 38%. Both missed our marks. A rebuilt layer's shift of levels depends on the structure that its search ended in, which all the methods share. In 76 such layers a second search moved it by a mean 22% (0.24 eV) in r²SCAN+rVV10, and by up to 2 eV, with a change of sign. It moved 78 plain overlayers' shifts by a mean 4%, and seven of those by 0.05 to 0.5 eV."}], "members": [{"member": "0.8 per nm², or 1/16 for each (1×1) cell of the unreconstructed face", "r²SCAN+rVV10": -0.01, "RPBE": 0.0, "rev-vdW-DF2": -0.01}, {"member": "3.0 per nm², or 1/4 for each (1×1) cell of the unreconstructed face", "r²SCAN+rVV10": -0.01, "RPBE": 0.0, "rev-vdW-DF2": 0.0}, {"member": "6.0 per nm², or 1/2 for each (1×1) cell of the unreconstructed face", "r²SCAN+rVV10": 0.16, "RPBE": 0.17, "rev-vdW-DF2": 0.13}, {"member": "9.0 per nm², or 3/4 for each (1×1) cell of the unreconstructed face", "r²SCAN+rVV10": 0.31, "RPBE": 0.31, "rev-vdW-DF2": 0.25}, {"member": "12.0 per nm², or 1 for each (1×1) cell of the unreconstructed face", "r²SCAN+rVV10": 0.37, "RPBE": 0.36, "rev-vdW-DF2": 0.29}, {"member": "18.1 per nm², or 3/2 for each (1×1) cell of the unreconstructed face", "r²SCAN+rVV10": 0.5, "RPBE": 0.47, "rev-vdW-DF2": 0.4}, {"member": "24.1 per nm², or 2 for each (1×1) cell of the unreconstructed face", "r²SCAN+rVV10": 0.1, "RPBE": 0.1, "rev-vdW-DF2": 0.02}], "agreement": {"margin": 0.03, "all methods": {"on_each_member's_sign": {"agree": 4, "disagree": 0, "too_close_to_tell": 3}, "on_each_pair's_order": {"agree": 18, "disagree": 0, "too_close_to_tell": 3}}, "RPBE against r²SCAN+rVV10": {"on_each_member's_sign": {"agree": 5, "disagree": 0, "too_close_to_tell": 2}, "on_each_pair's_order": {"agree": 20, "disagree": 0, "too_close_to_tell": 1}, "mean_difference": -0.00143, "mean_absolute_difference_as_percent_of_the_mean_size": 4.8, "mean_absolute_difference_in_changes_between_members_as_percent_of_their_mean_size": 6.8}, "rev-vdW-DF2 against r²SCAN+rVV10": {"on_each_member's_sign": {"agree": 4, "disagree": 0, "too_close_to_tell": 3}, "on_each_pair's_order": {"agree": 18, "disagree": 0, "too_close_to_tell": 3}, "mean_difference": -0.0486, "mean_absolute_difference_as_percent_of_the_mean_size": 24.7, "mean_absolute_difference_in_changes_between_members_as_percent_of_their_mean_size": 21.6}}}, {"quantity": "the energy to take off Ag(g), in eV", "methods_and_checks": ["r²SCAN+rVV10. Each value is one local removal from the lowest structure that a search found, with ligands from within 5 Å. What stays behind was only relaxed, so a value is an upper bound, and can jump by several eV between members with the atom that was within reach and how well its hole heals. All the methods share those structures, so their agreement doesn't make such a jump a trend in etching. None has been checked against a measurement. RPBE and rev-vdW-DF2 are single points on the r²SCAN+rVV10 structures and lattice, and of those only rev-vdW-DF2 has dispersion. The cell keeps the untreated lattice, so a modified layer can be strained. Energies have no zero-point, thermal or spin–orbit terms, and none is a barrier."], "members": [{"member": "0.8 per nm², or 1/16 for each (1×1) cell of the unreconstructed face", "note": "Bonds cut: 8 Ag–Ag and 1 Ag–H.", "r²SCAN+rVV10": 3.58, "RPBE": 2.26, "rev-vdW-DF2": 3.13}, {"member": "3.0 per nm², or 1/4 for each (1×1) cell of the unreconstructed face", "note": "Bonds cut: 8 Ag–Ag and 2 Ag–H.", "r²SCAN+rVV10": 3.44, "RPBE": 2.09, "rev-vdW-DF2": 3.0}, {"member": "6.0 per nm², or 1/2 for each (1×1) cell of the unreconstructed face", "note": "Bonds cut: 8 Ag–Ag and 2 Ag–H.", "r²SCAN+rVV10": 3.37, "RPBE": 1.98, "rev-vdW-DF2": 2.91}, {"member": "9.0 per nm², or 3/4 for each (1×1) cell of the unreconstructed face", "note": "Bonds cut: 7 Ag–Ag and 1 Ag–H.", "r²SCAN+rVV10": 3.22, "RPBE": 2.21, "rev-vdW-DF2": 2.82}, {"member": "12.0 per nm², or 1 for each (1×1) cell of the unreconstructed face", "note": "Bonds cut: 6 Ag–Ag and 3 Ag–H.", "r²SCAN+rVV10": 3.29, "RPBE": 2.02, "rev-vdW-DF2": 2.87}, {"member": "18.1 per nm², or 3/2 for each (1×1) cell of the unreconstructed face", "note": "Bonds cut: 6 Ag–Ag and 3 Ag–H.", "r²SCAN+rVV10": 3.56, "RPBE": 2.21, "rev-vdW-DF2": 3.12}, {"member": "24.1 per nm², or 2 for each (1×1) cell of the unreconstructed face", "note": "Bonds cut: 7 Ag–Ag and 3 Ag–H.", "r²SCAN+rVV10": 3.41, "RPBE": 1.91, "rev-vdW-DF2": 2.9}], "agreement": {"margin": 0.03, "all methods": {"on_each_member's_sign": {"agree": 7, "disagree": 0}, "on_each_pair's_order": {"agree": 11, "disagree": 7, "too_close_to_tell": 3}}, "RPBE against r²SCAN+rVV10": {"on_each_member's_sign": {"agree": 7, "disagree": 0}, "on_each_pair's_order": {"agree": 11, "disagree": 7, "too_close_to_tell": 3}, "mean_difference": -1.31, "mean_absolute_difference_as_percent_of_the_mean_size": 38.5, "mean_absolute_difference_in_changes_between_members_as_percent_of_their_mean_size": 103.0}, "rev-vdW-DF2 against r²SCAN+rVV10": {"on_each_member's_sign": {"agree": 7, "disagree": 0}, "on_each_pair's_order": {"agree": 17, "disagree": 0, "too_close_to_tell": 4}, "mean_difference": -0.446, "mean_absolute_difference_as_percent_of_the_mean_size": 13.1, "mean_absolute_difference_in_changes_between_members_as_percent_of_their_mean_size": 24.9}}}, {"quantity": "the energy to take off AgH(g), in eV", "methods_and_checks": ["r²SCAN+rVV10. Each value is one local removal from the lowest structure that a search found, with ligands from within 5 Å. What stays behind was only relaxed, so a value is an upper bound, and can jump by several eV between members with the atom that was within reach and how well its hole heals. All the methods share those structures, so their agreement doesn't make such a jump a trend in etching. None has been checked against a measurement. RPBE and rev-vdW-DF2 are single points on the r²SCAN+rVV10 structures and lattice, and of those only rev-vdW-DF2 has dispersion. The cell keeps the untreated lattice, so a modified layer can be strained. Energies have no zero-point, thermal or spin–orbit terms, and none is a barrier."], "members": [{"member": "0.8 per nm², or 1/16 for each (1×1) cell of the unreconstructed face", "note": "Bonds cut: 8 Ag–Ag and 4 Ag–H. It had none of its 1 ligand, and took 1 from other atoms.", "r²SCAN+rVV10": 3.35, "RPBE": 1.83, "rev-vdW-DF2": 2.77}, {"member": "3.0 per nm², or 1/4 for each (1×1) cell of the unreconstructed face", "note": "Bonds cut: 8 Ag–Ag and 4 Ag–H. It had 1 of its 1 ligand already.", "r²SCAN+rVV10": 3.23, "RPBE": 1.76, "rev-vdW-DF2": 2.68}, {"member": "6.0 per nm², or 1/2 for each (1×1) cell of the unreconstructed face", "note": "Bonds cut: 8 Ag–Ag and 3 Ag–H. It had 1 of its 1 ligand already.", "r²SCAN+rVV10": 3.13, "RPBE": 1.63, "rev-vdW-DF2": 2.59}, {"member": "9.0 per nm², or 3/4 for each (1×1) cell of the unreconstructed face", "note": "Bonds cut: 6 Ag–Ag and 6 Ag–H. It had 1 of its 1 ligand, but by the net change it left 1 of those behind, and took 1 from other atoms.", "r²SCAN+rVV10": 2.97, "RPBE": 1.76, "rev-vdW-DF2": 2.47}, {"member": "12.0 per nm², or 1 for each (1×1) cell of the unreconstructed face", "note": "Bonds cut: 6 Ag–Ag and 4 Ag–H. It had 1 of its 1 ligand already.", "r²SCAN+rVV10": 2.75, "RPBE": 1.6, "rev-vdW-DF2": 2.28}, {"member": "18.1 per nm², or 3/2 for each (1×1) cell of the unreconstructed face", "note": "Bonds cut: 8 Ag–Ag and 4 Ag–H. It had 1 of its 1 ligand already.", "r²SCAN+rVV10": 2.94, "RPBE": 1.53, "rev-vdW-DF2": 2.42}, {"member": "24.1 per nm², or 2 for each (1×1) cell of the unreconstructed face", "note": "Bonds cut: 7 Ag–Ag and 5 Ag–H. It had 1 of its 1 ligand already.", "r²SCAN+rVV10": 3.05, "RPBE": 1.36, "rev-vdW-DF2": 2.43}], "agreement": {"margin": 0.03, "all methods": {"on_each_member's_sign": {"agree": 7, "disagree": 0}, "on_each_pair's_order": {"agree": 13, "disagree": 5, "too_close_to_tell": 3}}, "RPBE against r²SCAN+rVV10": {"on_each_member's_sign": {"agree": 7, "disagree": 0}, "on_each_pair's_order": {"agree": 13, "disagree": 5, "too_close_to_tell": 3}, "mean_difference": -1.42, "mean_absolute_difference_as_percent_of_the_mean_size": 46.5, "mean_absolute_difference_in_changes_between_members_as_percent_of_their_mean_size": 91.7}, "rev-vdW-DF2 against r²SCAN+rVV10": {"on_each_member's_sign": {"agree": 7, "disagree": 0}, "on_each_pair's_order": {"agree": 18, "disagree": 1, "too_close_to_tell": 2}, "mean_difference": -0.54, "mean_absolute_difference_as_percent_of_the_mean_size": 17.6, "mean_absolute_difference_in_changes_between_members_as_percent_of_their_mean_size": 25.2}}}]}